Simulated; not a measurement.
{"formula": "Ag2RhF5", "space_group": "Cmcm", "property": "orbital make-up of the electronic states", "method": {"name": "r²SCAN, with Löwdin's projections of the states", "program": "our DFT code", "known_error": "In our tests on 61 crystals, our DFT code and VASP agreed within 0.05 eV on a centre and 1 point on a share nine times in ten, but another choice of orbitals often changes a share by 10 to 60% of itself, and typically moves a centre by 0.1 eV, or by 0.3 for an early metal's d and 0.7 for a metal's p."}, "notes": ["Our DFT code projects the states on free atoms' orbitals, made orthogonal by Löwdin's method, and our own script averages over energy, so counts and shares are approximate.", "A shell's centre is the mean energy of the middle 80% of its filled states, over all its element's atoms, and its marks are the means around their 10% and 90% points. Its count includes its share of the bonds, so a formally empty shell has one too.", "What a shell has below the lowest energy that is counted, as in the 2s bands of N, O and F, is left out, so its count can be short.", "Energies are from the valence-band top, and states are counted down to −12 eV. A shell may have gaps between its marks, so its centre is a mean and needn't be a level. Weight in a distant band can pull a mark far out, and the centre too.", "The shares of the highest filled and the lowest empty state are means over any states that are degenerate with them. Those within 0.3 eV can differ, since a flatter band nearby can outweigh that state.", "The rest of the states lies in shells that aren't named, such as most elements' outer s, or in no orbital, as between the atoms. Most metals' empty p shells aren't projected on, so their neighbours' counts and shares take in part of that weight.", "The remaining notes are on the crystal's structure and ground state.", "r²SCAN puts Cu's and Ag's filled d levels too high, so such a compound's gap is typically 1 to 2 eV too narrow, and can close."], "values": {"filled_shells": {"Ag 4d": {"electrons_per_atom": 9.9, "centre_eV": -1.41, "lower_mark_eV": -3.1, "upper_mark_eV": -0.8}, "Rh 4d": {"electrons_per_atom": 7.0, "centre_eV": -2.01, "lower_mark_eV": -6.3, "upper_mark_eV": -0.1}, "F 2p": {"electrons_per_atom": 5.6, "centre_eV": -4.66, "lower_mark_eV": -6.3, "upper_mark_eV": -2.2}}, "shares_within_0.3_eV_of_the_valence_band_top_percent": {"Rh 4d": 57, "F 2p": 25, "Ag 4d": 15, "the rest": 2}, "shares_within_0.3_eV_of_the_conduction_band_bottom_percent": {"Rh 4d": 74, "F 2p": 14, "Ag 4d": 2, "the rest": 10}, "shares_of_the_highest_filled_state_percent": {"Rh 4d": 55, "F 2p": 27, "Ag 4d": 17, "the rest": 2}, "shares_of_the_lowest_empty_state_percent": {"Rh 4d": 77, "F 2p": 11, "the rest": 12}}, "structure": {"cell": {"a": 3.992, "b": 12.579, "c": 10.176}, "sites": [["Ag", "8f", 0, 0.1298, 0.1046], ["Rh", "4c", 0, 0.838, 0.25], ["F", "4c", 0, 0.3182, 0.25], ["F", "8f", 0, 0.0522, 0.6137], ["F", "8f", 0, 0.2732, 0.6113]], "relaxed_in": "r²SCAN", "starting_structure": "a calculated one from the Alexandria database"}, "ground_state": {"method": "r²SCAN", "program": "our DFT code", "energy_above_hull_meV_per_atom": 61, "magnetic_order": "none"}, "run_times": {"this_property": ["Our DFT code, r²SCAN single point with density of states (16 atoms, 192 k-points, 1,350-point k-mesh for the density of states): 51 s on 16 vCPUs (AMD EPYC)."]}}